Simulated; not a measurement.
{"formula": "V6CoPt", "space_group": "Pm-3", "property": "Bader charges", "method": {"name": "r²SCAN, with Bader's analysis of the density", "program": "our DFT code", "known_error": "In our tests on over 100 crystals, our DFT code's and VASP's mean charges of an element differed by 0.01 e in the median, and by about 0.3 e at most, in perchlorates, where our DFT code's match a calculation with all the electrons."}, "notes": ["A Bader charge is not an oxidation state: in a salt it's usually smaller, and in an alloy it also counts how the atoms share the space.", "Our own script averages the atoms' charges, and gives any maximum of the density on a bond between two like atoms of a non-metal or metalloid to those atoms.", "Electrons between the atoms, as in an electride, count as an atom's unless the density has a maximum there.", "The values leave out spin–orbit coupling.", "The remaining notes are on the crystal's structure and ground state.", "r²SCAN puts the magnetic metals Cr, Fe and Co too low in energy beside many of their compounds, so one that has been made can seem unstable, most of all where that element is among its competing phases.", "r²SCAN can give a metal moments that are too large, or that the real one lacks, and can choose the wrong order."], "caution": "The crystal's structure or ground state is in some doubt; see the notes after the results.", "values": {"mean_charges_e": {"V": 0.64, "Co": -1.47, "Pt": -2.35}, "mean_basin_volumes_Å3": {"V": 11.0, "Co": 16.4, "Pt": 21.9}}, "structure": {"cell": {"a": 4.71}, "sites": [["V", "6f", 0.244, 0, 0.5], ["Co", "1a", 0, 0, 0], ["Pt", "1b", 0.5, 0.5, 0.5]], "relaxed_in": "r²SCAN", "starting_structure": "a calculated one from the Open Quantum Materials Database"}, "ground_state": {"method": "r²SCAN", "program": "our DFT code", "energy_above_hull_meV_per_atom": 20, "magnetic_order": "ferromagnetic", "kind_of_order_is_decided_in_this_method": false}, "notes_on_the_results": {"notes": ["The remaining notes are on the crystal's structure and ground state.", "The magnetic order is undecided, since the lowest states are too close to rank with confidence."]}, "run_times": {"this_property": ["Our DFT code, r²SCAN single point with Bader charges (8 atoms, 864 k-points, spin-polarised): 85 s on 4 vCPUs (AMD EPYC)."]}}